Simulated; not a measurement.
{"formula": "ZrP2S6", "space_group": "P4_2/m", "property": "point defect", "of": {"defect": "F on S's site", "site": ["S", "4j", 0.1807, 0.8405, 0]}, "method": {"name": "r²SCAN supercell at one k-point, searched from several starting structures in PBEsol, corrected for its size, and set against HSE06's band edges", "program": "VASP 6.6.1, with our DFT code for the band edges and the permittivity, and pydefect 0.10.1 for the correction", "known_error": "Twenty donors' levels were 0.15 eV from measured ones on average, but the seven deeper than 0.1 eV were 0.4 off and the worst 1.4; formation energies were 0.5 eV off for Schottky and Frenkel pairs, nearly all in halides, and a like calculation of neutral oxygen vacancies was 0.8 eV off."}, "notes": ["F₂ is taken as no richer than at 1000 K and 1 bar, and all else is at 0 K.", "The remaining notes are on the crystal's structure and ground state.", "The gap in r²SCAN is typically 20 to 30% too narrow, by our tests."], "caution": "Some of these results are doubtful; see the notes after them.", "values": {"host_band_gap_eV": 2.5, "stable_charges": [1, -1], "transition_levels": [{"charges": "+1/-1", "above_valence_band_eV": 1.51, "below_conduction_band_eV": 1.0}], "formation_energy_with_fermi_level_at_valence_band_top_eV": {"+1": 0.05, "-1": 3.06}, "formation_energy_with_fermi_level_in_mid_gap_eV": 1.31, "growth_for_these_energies": {"favours_the_defect": "most", "chemical_potentials_from_elements_at_0_K_eV": {"F": -3.77, "S": -0.32}, "in_equilibrium_with": ["solid ZrF₄ from the Materials Project", "solid PS (structure by analogy)"]}}, "structure": {"cell": {"a": 6.8, "c": 9.548}, "sites": [["Zr", "2e", 0, 0, 0.25], ["P", "4j", 0.0554, 0.3431, 0], ["S", "4j", 0.1807, 0.8405, 0], ["S", "8k", 0.207, 0.3066, 0.1791]], "relaxed_in": "r²SCAN", "starting_structure": "a calculated one from the Materials Project"}, "ground_state": {"method": "r²SCAN", "program": "our DFT code", "energy_above_hull_meV_per_atom": 0, "magnetic_order": "none"}, "notes_on_the_results": {"notes": ["Charges from +1 to −1 were calculated, in a supercell of 54 atoms whose images lie 9.6 Å apart. There, at one mean-value k-point, away from Γ, VASP relaxed ten defect structures with PBEsol, and then, with r²SCAN, the best at each charge that the defect held. A relaxation stops, often at its first step in the second functional, once it is predicted to gain under 4 meV more in the first or 8 meV in the second, and that gain is counted. One that runs out of steps may have up to 50 meV left. The size correction (after Kumagai and Oba) uses a static permittivity of 7.3 to 11.9 by axis. Of two sites it is on the one that is lowest at a charge of +1, by 0.06 eV in PBEsol. Its other charges were started only there, and on another site its levels may differ.", "Aligned by the mean electrostatic potential, HSE06's valence-band top lies 0.38 eV below r²SCAN's, and its conduction-band bottom 0.21 eV above r²SCAN's, whose gap is 1.92 eV with the supercell's settings. Unless it is said below, a deep level stays put while those edges move, so its depth changes by that edge's shift.", "The level (+1/−1) takes more than one electron at once (negative U), and there the charge 0 lies 0.32 eV higher with its electron self-trapped (and its self-interaction taken out).", "At a charge of +1, it has 1 P at 1.61 Å, where S had 1 P at 2.03 Å, and lies 0.6 Å off the site. At a charge of −1, it has 1 Zr at 1.95 Å, where S had 1 P at 2.03 Å (of which 1 P is now 2.69 Å away), and lies 1.3 Å off the site.", "The following capture's numbers are only for information, and aren't settled, since one of its two states is never stable. At a charge of 0 the defect can capture a hole from the valence-band top, which frees 1.83 eV. The atoms then move, by 8.8 amu^½ Å in mass-weighted distance, and give 1.59 eV to phonons, so the emission peaks at 0.24 eV. Of that relaxation, 0.09 eV is the correction for the cell's size, mostly for the ions' polarisation beyond it. The motion and its forces are only those within the cell. By the forces that set off that motion, the phonons' mean energy is 16 meV, and so the Huang–Rhys factor is 97. That makes the band 0.38 eV wide at half its height in the cold, and 0.69 eV at 300 K. The two states' parabolas cross 0.01 eV up, which is the classical barrier to capture without light. Any error in HSE06's gap passes into these energies. This capture is at the level (+1/0), 1.83 eV above the valence-band top and 0.67 eV below the conduction-band bottom. That isn't among the levels above, since the state at a charge of 0 misses being stable by 0.32 eV where it comes nearest. In that state the electron traps itself. 32% of its orbital is on one P, with 33% in all on three S and 6% on one F nearby. The P's bond to F, of 1.61 Å, lengthens by 0.84 Å, its 2 bonds to S, of 1.98 Å, hardly change, and its bond to P, of 2.24 Å, shortens by 0.02 Å. The P moves 0.32 Å relative to those neighbours. A bond breaks between one F and one P, which part from 1.61 to 2.45 Å.", "With the Fermi level at the valence-band top, the formation energy is 1.88 eV at a charge of 0. By these runs that charge is never stable.", "Only the nearest neighbours are listed, so longer bonds may be left out. HSE06 often makes so wide a gap too narrow, by a few tenths of an eV or, in the widest, by over 2 eV, so levels may lie further from one edge or both than is given, and one just inside the true gap may be missed. The edges' error also passes into the formation energies of charged states, and of those with a shallow or localised carrier.", "Another form of this crystal is 1 meV per atom lower, so this one may be unstable to a distortion that this supercell can't hold."]}, "run_times": {"this_property": ["Our DFT code, r²SCAN single point (18 atoms, 36 k-points): 9 s on 4 vCPUs (AMD EPYC).", "Our DFT code, HSE06 single point with band energies (18 atoms, 32 k-points, bands at 2 k-points): 99 s on 16 vCPUs (AMD EPYC).", "Our DFT code, r²SCAN single point with band energies (18 atoms, 54 k-points, bands at 4 k-points): 12 s on 4 vCPUs (AMD EPYC).", "Our DFT code, r²SCAN DFPT Γ-point phonons, permittivity and Born charges with their ground state (18 atoms, 36 k-points, further k-points of its own for the field's response): 63 s on 16 vCPUs (AMD EPYC).", "pydefect, finite-size charge corrections, 20 runs: 2 to 7 s each on 4 vCPUs, summing to 63 s.", "Its runs, timed or not, include those on the perfect crystal, and any on an element, but not those behind its hull of competing phases."]}}